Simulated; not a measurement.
{"material": "amorphous Si₇₂Al₂₈ oxynitride with 37% N", "family": "silicate glasses and oxynitrides", "design": {"base": "Si", "second": "Al", "second_percent": 28, "third": null, "third_percent": 0, "fourth": null, "fourth_percent": 0, "nitrogen": 37}, "nominal_atomic_percent": {"Al": 10.9, "N": 22.6, "O": 38.48, "Si": 28.02}, "method": "One cell of this glass, which learned potentials quenched from the melt and DFT then relaxed. One cell's values scatter about the glass's. Springs kept the hot anions from pairing. So fast a quench leaves more disorder than a real glass has, and the composition may really crystallise or unmix. VASP then calculated the cells in r²SCAN+rVV10 at one k-point, without spin. A learned potential proposes how the ions follow a strain or a field, and directions in which it slides are pinned. That can leave one cell's modulus a fifth too high. The moduli are Voigt's averages, an upper bound. Neighbours are counted within 1.32 times the cation's usual distance to its three nearest anions, and their means are over the cations. The mean bond length averages each kind of bond's median. The formation energy is from the elements' crystals and molecules, with no correction. The electrons' responses are plain r²SCAN's. The spectrum is of independent electrons on a finer mesh, with the empty bands raised by HSE06's shift. Tauc's line is fitted where α is 30,000 to 200,000 per cm, and no gap is given where it ends well below the cells' lowest transitions. The index is at 633 nm, from ε∞ in a finite field, with that spectrum's dispersion.", "check_against_measurements": {"summary": "Against measurements on dense films and bulk glasses of oxides and oxynitrides, this method's mean error, and its root-mean-square error in a change, were: density 1% low and 5% (45 cases); Young's modulus 18% low and 21% (29 cases); index 1% high and 3% (34 cases); dielectric constant κ 3% low and 37% (76 cases); Tauc gap 13% low and 23% (31 cases, and 1 with no value). Over amorphous materials of all sorts, they were 1% high and 2% for 50 bond lengths, and 1% high and 13% for 53 coordination numbers. No formation energy or thermal conductivity was compared.", "properties": {"density": {"bar": "met", "least_change_taken_as_resolved": "12%"}, "Young's modulus": {"bar": "missed, with an error in a change of 21% (23% among films), against a bar of 11% and 64% for predicting no change", "least_change_taken_as_resolved": "26%"}, "refractive index": {"bar": "missed, with an error in a change of 4.1% among films, against a bar of 3.5% and 19% for predicting no change", "least_change_taken_as_resolved": "7%"}, "dielectric constant κ": {"bar": "missed, with an error in a change of 37% (45% among films), against a bar of 15% and 90% for predicting no change", "least_change_taken_as_resolved": "45%"}, "Tauc gap": {"bar": "missed, with an error in a change of 23%, against a bar of 9% and 39% for predicting no change", "least_change_taken_as_resolved": "26%"}, "mean bond length": {"bar": "missed, with an error in a change of 2.7% among films, against a bar of 2% and 22% for predicting no change", "least_change_taken_as_resolved": "4%"}, "mean coordination number": {"bar": "missed, with an error in a change of 13% (15% among films), against a bar of 10% and 69% for predicting no change", "least_change_taken_as_resolved": "17%"}}}, "atoms_in_the_cell": {"Al": 11, "N": 23, "O": 40, "Si": 29}, "density_g_per_cm3": 2.838, "youngs_modulus_gpa": 149.757, "mean_coordination": 4.0, "mean_bond_length_angstrom": 1.718, "formation_energy_ev_per_atom": -2.233, "static_dielectric_constant": 6.788, "refractive_index": 1.752, "tauc_gap_ev": 5.255, "bulk_modulus_gpa": 91.073, "shear_modulus_gpa": 61.078, "electronic_dielectric_constant": 3.01, "hse06_gap_between_levels_at_gamma_ev": 4.631, "failures": [], "structure_from_the_learned_potential": {"cubic_cell_side_angstrom": 10.679, "positions_angstrom": {"Al": [[8.073, 7.127, 3.9], [0.38, 3.985, 4.045], [3.891, 10.078, 4.333], [10.444, 5.249, 7.841], [10.187, 0.906, 1.244], [0.549, 7.292, 4.557], [6.527, 1.17, 5.644], [5.618, 5.178, 9.761], [1.841, 3.459, 1.336], [8.043, 0.073, 8.383], [4.241, 0.426, 6.851]], "N": [[0.103, 8.405, 9.489], [0.593, 7.384, 1.301], [6.507, 0.208, 9.325], [0.652, 4.597, 2.331], [1.825, 3.341, 5.201], [7.507, 8.313, 5.285], [8.795, 8.534, 0.984], [4.053, 10.055, 8.307], [4.593, 8.212, 4.606], [0.968, 0.972, 4.03], [8.44, 8.753, 8.861], [0.13, 10.009, 2.393], [6.838, 7.646, 2.53], [6.047, 8.235, 7.696], [2.503, 9.084, 10.585], [9.413, 3.25, 4.395], [6.147, 8.384, 10.266], [3.078, 10.406, 2.663], [1.198, 1.677, 1.339], [9.844, 7.229, 3.273], [7.294, 6.026, 9.504], [1.812, 4.965, 7.779], [4.354, 6.193, 3.019]], "O": [[5.243, 10.63, 5.367], [4.495, 8.514, 1.748], [3.367, 3.658, 2.225], [1.942, 6.397, 10.042], [6.767, 10.242, 1.395], [4.464, 0.103, 0.33], [9.706, 9.33, 6.811], [0.798, 2.486, 8.765], [2.35, 3.843, 10.357], [7.078, 3.732, 5.901], [5.298, 4.083, 3.995], [0.594, 1.28, 6.503], [9.961, 5.109, 9.47], [5.622, 3.597, 9.044], [9.641, 0.055, 10.521], [0.68, 5.559, 5.199], [9.481, 0.96, 8.264], [9.471, 4.274, 6.849], [2.975, 0.633, 5.62], [10.242, 6.884, 7.259], [7.214, 1.609, 4.181], [9.131, 10.348, 4.517], [6.172, 2.016, 0.81], [5.602, 4.587, 1.098], [4.659, 4.109, 6.561], [7.591, 0.083, 6.611], [3.186, 5.891, 5.621], [8.966, 1.612, 2.168], [0.655, 9.008, 4.952], [3.311, 2.603, 8.132], [5.883, 6.204, 5.743], [7.463, 3.606, 2.556], [5.445, 1.742, 7.029], [2.079, 7.353, 3.758], [2.498, 7.908, 8.092], [9.064, 5.726, 1.102], [4.262, 5.953, 8.961], [7.886, 3.762, 10.599], [8.271, 5.653, 4.763], [1.42, 10.541, 8.444]], "Si": [[5.542, 9.468, 8.937], [10.165, 8.44, 2.041], [6.857, 3.421, 1.103], [8.328, 2.451, 3.362], [5.759, 4.599, 5.47], [2.744, 6.358, 8.65], [6.049, 0.517, 0.281], [1.995, 4.828, 5.983], [8.464, 9.6, 5.781], [0.365, 1.082, 8.07], [8.609, 5.2, 10.298], [7.073, 8.654, 1.138], [0.022, 10.238, 4.145], [2.082, 3.437, 8.863], [9.439, 9.171, 10.247], [1.327, 7.79, 10.558], [5.215, 7.637, 2.887], [3.576, 9.697, 1.147], [2.567, 9.446, 8.85], [7.064, 7.627, 9.024], [3.441, 6.833, 4.324], [4.598, 4.576, 2.577], [10.462, 5.968, 1.924], [8.616, 4.267, 5.503], [1.611, 0.56, 2.503], [4.838, 3.084, 7.783], [6.026, 7.821, 5.972], [1.657, 1.668, 5.386], [9.927, 8.244, 7.999]]}}, "structure_relaxed_by_dft": {"cubic_cell_side_angstrom": 10.665, "positions_angstrom": {"Al": [[8.056, 7.11, 3.904], [0.386, 3.98, 4.043], [3.88, 10.068, 4.328], [10.441, 5.24, 7.839], [10.175, 0.911, 1.236], [0.545, 7.283, 4.554], [6.517, 1.156, 5.639], [5.613, 5.169, 9.77], [1.842, 3.448, 1.331], [8.025, 0.07, 8.376], [4.226, 0.436, 6.844]], "N": [[0.106, 8.391, 9.478], [0.588, 7.375, 1.3], [6.492, 0.213, 9.318], [0.657, 4.585, 2.329], [1.839, 3.343, 5.186], [7.503, 8.3, 5.285], [8.777, 8.519, 0.974], [4.036, 10.047, 8.295], [4.587, 8.203, 4.591], [0.974, 0.972, 4.02], [8.429, 8.743, 8.838], [0.128, 9.999, 2.384], [6.83, 7.629, 2.534], [6.022, 8.224, 7.687], [2.5, 9.075, 10.57], [9.41, 3.237, 4.396], [6.138, 8.368, 10.249], [3.084, 10.394, 2.659], [1.203, 1.67, 1.32], [9.826, 7.219, 3.269], [7.293, 6.011, 9.487], [1.817, 4.955, 7.772], [4.335, 6.186, 3.008]], "O": [[5.229, 10.613, 5.363], [4.495, 8.493, 1.727], [3.367, 3.636, 2.224], [1.945, 6.388, 10.034], [6.748, 10.229, 1.399], [4.457, 0.105, 0.323], [9.705, 9.321, 6.799], [0.791, 2.491, 8.753], [2.36, 3.835, 10.343], [7.074, 3.725, 5.906], [5.29, 4.083, 3.99], [0.579, 1.297, 6.486], [9.966, 5.107, 9.471], [5.616, 3.591, 9.046], [9.634, 0.054, 10.505], [0.678, 5.553, 5.189], [9.453, 0.971, 8.249], [9.471, 4.256, 6.857], [2.963, 0.631, 5.613], [10.239, 6.872, 7.251], [7.199, 1.61, 4.176], [9.126, 10.34, 4.509], [6.155, 2.022, 0.828], [5.598, 4.594, 1.087], [4.652, 4.11, 6.557], [7.575, 0.069, 6.607], [3.179, 5.904, 5.624], [8.953, 1.623, 2.153], [0.655, 8.994, 4.95], [3.306, 2.594, 8.114], [5.876, 6.201, 5.718], [7.455, 3.619, 2.563], [5.445, 1.74, 7.021], [2.067, 7.34, 3.742], [2.49, 7.894, 8.076], [9.051, 5.71, 1.106], [4.265, 5.943, 8.957], [7.887, 3.748, 10.587], [8.274, 5.64, 4.772], [1.4, 10.532, 8.424]], "Si": [[5.52, 9.46, 8.932], [10.141, 8.429, 2.037], [6.856, 3.421, 1.107], [8.317, 2.449, 3.36], [5.757, 4.596, 5.464], [2.749, 6.347, 8.642], [6.039, 0.527, 0.281], [1.998, 4.825, 5.973], [8.459, 9.589, 5.774], [0.35, 1.09, 8.054], [8.603, 5.191, 10.284], [7.056, 8.639, 1.137], [0.031, 10.228, 4.138], [2.083, 3.43, 8.85], [9.425, 9.157, 10.23], [1.33, 7.781, 10.549], [5.204, 7.628, 2.879], [3.572, 9.686, 1.144], [2.553, 9.443, 8.836], [7.049, 7.61, 9.007], [3.431, 6.832, 4.316], [4.588, 4.573, 2.572], [10.453, 5.955, 1.919], [8.616, 4.249, 5.508], [1.618, 0.562, 2.491], [4.841, 3.079, 7.777], [6.015, 7.819, 5.962], [1.653, 1.672, 5.376], [9.923, 8.235, 7.989]]}}, "run_times": ["melt and quench on the learned potential PET-MAD-S 1.6 (with VASP's single points, to correct its pressure), 6 runs (100 to 103 atoms): 5,505 to 6,876 s each on 4 vCPUs (AMD EPYC).", "r²SCAN+rVV10 relaxation in VASP, 6 runs (100 to 103 atoms): 153 to 367 s each on 16 vCPUs (AMD EPYC, Intel Xeon).", "r²SCAN response to a field in VASP, 4 runs (100 to 103 atoms): 836 to 1,394 s each on 16 vCPUs (AMD EPYC, Intel Xeon).", "r²SCAN+rVV10 force constants in VASP, 4 runs (100 to 103 atoms): 413 to 559 s each on 16 vCPUs (AMD EPYC, Intel Xeon).", "r²SCAN+rVV10 elastic constants in VASP, 6 runs (100 to 103 atoms): 532 to 1,038 s each on 16 vCPUs (AMD EPYC, Intel Xeon).", "HSE06 levels in VASP, 4 runs (100 to 103 atoms): 114 to 431 s each on 16 vCPUs (AMD EPYC, Intel Xeon).", "r²SCAN optical spectrum in VASP, 4 runs (100 to 103 atoms): 295 to 747 s each on 16 vCPUs (AMD EPYC, Intel Xeon)."]}